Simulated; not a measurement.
{"formula": "Mg4SiS6", "space_group": "Cc", "property": "Raman spectrum", "method": {"name": "harmonic modes at Γ, from force constants, Born charges and Raman tensors by perturbation theory in r²SCAN, with Placzek's formula for a powder's areas at 532 nm and 300 K, off resonance", "program": "The DFT code, with our own scripts for the modes, their symmetries and their areas", "known_error": "In our tests on 40 insulators, half of 110 measured Raman lines were met within 1.4%, and nine in ten within 7%; the line of largest area was the one that is measured strongest in 8 of 10 crystals (whose spectra we took from memory), and no efficiency was set against a measured one."}, "notes": ["Strongest means of largest area. Widths aren't calculated, and a narrow line may stand taller.", "Only a few kinds of bond are examined in naming a mode's motion, so it may also stretch others.", "Stability away from Γ wasn't calculated.", "The remaining notes are on the crystal's structure and ground state.", "The gap in r²SCAN is typically 20 to 30% too narrow, by our tests."], "values": {"lines_allowed_by_symmetry": 63, "strongest_line_cm-1": 427, "strongest_line_percent_of_area": 29, "strongest_line_efficiency_1e-9_per_cm_per_sr": 260, "total_efficiency_1e-9_per_cm_per_sr": 910, "lines": [{"frequency_cm-1": 53, "symmetry": "A″", "area_percent_of_strongest": 2, "kinetic_energy_and_motion": "S 51%, Mg 47%"}, {"frequency_cm-1": 56, "symmetry": "A′", "area_percent_of_strongest": 21, "kinetic_energy_and_motion": "Mg 52%, S 45%"}, {"frequency_cm-1": 64, "symmetry": "A′", "area_percent_of_strongest": 2, "kinetic_energy_and_motion": "S 68%, Mg 31%; turns SiS₄ groups"}, {"frequency_cm-1": 67, "symmetry": "A″", "area_percent_of_strongest": "<1", "kinetic_energy_and_motion": "S 67%, Mg 32%; turns SiS₄ groups"}, {"frequency_cm-1": 77, "symmetry": "A′", "area_percent_of_strongest": 3, "kinetic_energy_and_motion": "S 57%, Mg 31%"}, {"frequency_cm-1": 80, "symmetry": "A″", "area_percent_of_strongest": 1, "kinetic_energy_and_motion": "S 61%, Mg 27%"}, {"frequency_cm-1": 91, "symmetry": "A′", "area_percent_of_strongest": 29, "kinetic_energy_and_motion": "S 59%, Mg 41%"}, {"frequency_cm-1": 95, "symmetry": "A″", "area_percent_of_strongest": "<1", "kinetic_energy_and_motion": "S 62%, Mg 37%"}, {"frequency_cm-1": 113, "symmetry": "A″", "area_percent_of_strongest": "<1", "kinetic_energy_and_motion": "S 54%, Mg 44%"}, {"frequency_cm-1": 118, "symmetry": "A′", "area_percent_of_strongest": 29, "kinetic_energy_and_motion": "Mg 49%, S 49%"}, {"frequency_cm-1": 128, "symmetry": "A″", "area_percent_of_strongest": "<1", "kinetic_energy_and_motion": "S 59%, Mg 37%"}, {"frequency_cm-1": 131, "symmetry": "A′", "area_percent_of_strongest": 5, "kinetic_energy_and_motion": "S 58%, Mg 27%"}, {"frequency_cm-1": 136, "symmetry": "A″", "area_percent_of_strongest": 1, "kinetic_energy_and_motion": "S 59%, Mg 33%"}, {"frequency_cm-1": 139, "symmetry": "A′", "area_percent_of_strongest": 22, "kinetic_energy_and_motion": "S 57%, Mg 34%"}, {"frequency_cm-1": 141, "symmetry": "A″", "area_percent_of_strongest": 3, "kinetic_energy_and_motion": "Mg 47%, S 47%"}, {"frequency_cm-1": 147, "symmetry": "A′", "area_percent_of_strongest": 13, "kinetic_energy_and_motion": "S 60%, Mg 34%"}, {"frequency_cm-1": 151, "symmetry": "A″", "area_percent_of_strongest": 1, "kinetic_energy_and_motion": "S 55%, Mg 35%"}, {"frequency_cm-1": 163, "symmetry": "A″", "area_percent_of_strongest": 3, "kinetic_energy_and_motion": "S 50%, Mg 45%"}, {"frequency_cm-1": 166, "symmetry": "A′", "area_percent_of_strongest": 10, "kinetic_energy_and_motion": "S 52%, Mg 46%"}, {"frequency_cm-1": 173, "symmetry": "A″", "area_percent_of_strongest": 2, "kinetic_energy_and_motion": "Mg 48%, S 44%"}, {"frequency_cm-1": 179, "symmetry": "A′", "area_percent_of_strongest": 7, "kinetic_energy_and_motion": "S 52%, Mg 46%"}, {"frequency_cm-1": 188, "symmetry": "A″", "area_percent_of_strongest": 3, "kinetic_energy_and_motion": "S 54%, Mg 37%"}, {"frequency_cm-1": 198, "symmetry": "A′", "area_percent_of_strongest": 7, "kinetic_energy_and_motion": "S 68%, Mg 25%"}, {"frequency_cm-1": 208, "symmetry": "A′", "area_percent_of_strongest": 2, "kinetic_energy_and_motion": "Mg 49%, S 46%"}, {"frequency_cm-1": 217, "symmetry": "A′", "area_percent_of_strongest": 2, "kinetic_energy_and_motion": "S 59%, Mg 33%"}, {"frequency_cm-1": 219, "symmetry": "A″", "area_percent_of_strongest": 1, "kinetic_energy_and_motion": "S 59%, Mg 37%"}, {"frequency_cm-1": 227, "symmetry": "A″", "area_percent_of_strongest": 1, "kinetic_energy_and_motion": "S 69%, Mg 26%"}, {"frequency_cm-1": 240, "symmetry": "A″", "area_percent_of_strongest": 3, "kinetic_energy_and_motion": "S 61%, Mg 28%; bends SiS₄ groups"}, {"frequency_cm-1": 241, "symmetry": "A′", "area_percent_of_strongest": 3, "kinetic_energy_and_motion": "S 60%, Mg 36%; stretches Mg–S"}, {"frequency_cm-1": 249, "symmetry": "A″", "area_percent_of_strongest": 2, "kinetic_energy_and_motion": "S 81%, Mg 18%"}, {"frequency_cm-1": 259, "symmetry": "A′", "area_percent_of_strongest": 5, "kinetic_energy_and_motion": "S 82%, Mg 16%"}, {"frequency_cm-1": 265, "symmetry": "A″", "area_percent_of_strongest": "<1", "kinetic_energy_and_motion": "S 58%, Mg 37%; stretches Mg–S"}, {"frequency_cm-1": 273, "symmetry": "A″", "area_percent_of_strongest": 2, "kinetic_energy_and_motion": "S 65%, Mg 32%; stretches Mg–S"}, {"frequency_cm-1": 273, "symmetry": "A′", "area_percent_of_strongest": 2, "kinetic_energy_and_motion": "S 67%, Mg 31%; stretches Mg–S"}, {"frequency_cm-1": 279, "symmetry": "A′", "area_percent_of_strongest": 7, "kinetic_energy_and_motion": "S 61%, Mg 35%; stretches Mg–S"}, {"frequency_cm-1": 286, "symmetry": "A″", "area_percent_of_strongest": "<1", "kinetic_energy_and_motion": "S 58%, Mg 40%; stretches Mg–S"}, {"frequency_cm-1": 291, "symmetry": "A′", "area_percent_of_strongest": 5, "kinetic_energy_and_motion": "S 58%, Mg 42%; stretches Mg–S"}, {"frequency_cm-1": 295, "symmetry": "A′", "area_percent_of_strongest": 2, "kinetic_energy_and_motion": "S 68%, Mg 30%; stretches Mg–S"}, {"frequency_cm-1": 302, "symmetry": "A″", "area_percent_of_strongest": "<1", "kinetic_energy_and_motion": "S 57%, Mg 41%; stretches Mg–S"}, {"frequency_cm-1": 307, "symmetry": "A′", "area_percent_of_strongest": 1, "kinetic_energy_and_motion": "Mg 70%, S 30%; stretches Mg–S"}, {"frequency_cm-1": 312, "symmetry": "A″", "area_percent_of_strongest": 2, "kinetic_energy_and_motion": "Mg 51%, S 49%; stretches Mg–S"}, {"frequency_cm-1": 315, "symmetry": "A′", "area_percent_of_strongest": 2, "kinetic_energy_and_motion": "Mg 61%, S 39%; stretches Mg–S"}, {"frequency_cm-1": 320, "symmetry": "A″", "area_percent_of_strongest": 2, "kinetic_energy_and_motion": "Mg 61%, S 38%; stretches Mg–S"}, {"frequency_cm-1": 321, "symmetry": "A′", "area_percent_of_strongest": 4, "kinetic_energy_and_motion": "Mg 65%, S 35%; stretches Mg–S"}, {"frequency_cm-1": 331, "symmetry": "A′", "area_percent_of_strongest": 1, "kinetic_energy_and_motion": "S 52%, Mg 48%; stretches Mg–S"}, {"frequency_cm-1": 331, "symmetry": "A″", "area_percent_of_strongest": "<1", "kinetic_energy_and_motion": "Mg 56%, S 44%; stretches Mg–S"}, {"frequency_cm-1": 336, "symmetry": "A″", "area_percent_of_strongest": "<1", "kinetic_energy_and_motion": "Mg 51%, S 48%; stretches Mg–S"}, {"frequency_cm-1": 336, "symmetry": "A′", "area_percent_of_strongest": "<1", "kinetic_energy_and_motion": "Mg 60%, S 40%; stretches Mg–S"}, {"frequency_cm-1": 339, "symmetry": "A″", "area_percent_of_strongest": "<1", "kinetic_energy_and_motion": "Mg 55%, S 45%; stretches Mg–S"}, {"frequency_cm-1": 342, "symmetry": "A′", "area_percent_of_strongest": 1, "kinetic_energy_and_motion": "S 51%, Mg 48%; stretches Mg–S"}, {"frequency_cm-1": 348, "symmetry": "A′", "area_percent_of_strongest": 4, "kinetic_energy_and_motion": "S 53%, Mg 46%; stretches Mg–S"}, {"frequency_cm-1": 352, "symmetry": "A″", "area_percent_of_strongest": 3, "kinetic_energy_and_motion": "S 53%, Mg 46%; stretches Mg–S"}, {"frequency_cm-1": 356, "symmetry": "A′", "area_percent_of_strongest": 2, "kinetic_energy_and_motion": "S 52%, Mg 48%; stretches Mg–S"}, {"frequency_cm-1": 364, "symmetry": "A″", "area_percent_of_strongest": "<1", "kinetic_energy_and_motion": "Mg 55%, S 44%; stretches Mg–S"}, {"frequency_cm-1": 376, "symmetry": "A″", "area_percent_of_strongest": 2, "kinetic_energy_and_motion": "Mg 57%, S 43%; stretches Mg–S"}, {"frequency_cm-1": 419, "symmetry": "A″", "area_percent_of_strongest": 1, "kinetic_energy_and_motion": "S 95%; stretches Si–S symmetrically"}, {"frequency_cm-1": 427, "symmetry": "A′", "area_percent_of_strongest": 100, "kinetic_energy_and_motion": "S 99%; stretches Si–S symmetrically"}, {"frequency_cm-1": 538, "symmetry": "A′", "area_percent_of_strongest": 3, "kinetic_energy_and_motion": "Si 63%, S 35%; stretches Si–S antisymmetrically"}, {"frequency_cm-1": 540, "symmetry": "A″", "area_percent_of_strongest": 3, "kinetic_energy_and_motion": "Si 63%, S 35%; stretches Si–S antisymmetrically"}, {"frequency_cm-1": 546, "symmetry": "A′", "area_percent_of_strongest": 2, "kinetic_energy_and_motion": "Si 65%, S 34%; stretches Si–S antisymmetrically"}, {"frequency_cm-1": 569, "symmetry": "A″", "area_percent_of_strongest": "<1", "kinetic_energy_and_motion": "Si 61%, S 38%; stretches Si–S antisymmetrically"}, {"frequency_cm-1": 572, "symmetry": "A″", "area_percent_of_strongest": "<1", "kinetic_energy_and_motion": "Si 64%, S 35%; stretches Si–S antisymmetrically"}, {"frequency_cm-1": 575, "symmetry": "A′", "area_percent_of_strongest": 1, "kinetic_energy_and_motion": "Si 65%, S 34%; stretches Si–S antisymmetrically"}], "optical_modes_by_where_symmetry_allows_them": {"Raman and infrared": "31A′ + 32A″"}, "mean_electronic_permittivity": 4.22}, "structure": {"cell": {"a": 12.115, "b": 6.878, "c": 12.183, "beta": 110.7}, "sites": [["Mg", "4a", 0, 0.0857, 0], ["Mg", "4a", 0.1338, 0.3139, 0.3487], ["Mg", "4a", 0.3211, 0.385, 0.6918], ["Mg", "4a", 0.3477, 0.1105, 0.0028], ["Si", "4a", 0.0698, 0.2233, 0.7528], ["S", "4a", 0.1182, 0.472, 0.6771], ["S", "4a", 0.1373, 0.032, 0.206], ["S", "4a", 0.1434, 0.2693, 0.9368], ["S", "4a", 0.3236, 0.2433, 0.5073], ["S", "4a", 0.3843, 0.2693, 0.1959], ["S", "4a", 0.4514, 0.277, 0.8871]], "relaxed_in": "r²SCAN", "starting_structure": "a calculated one from the Alexandria database"}, "ground_state": {"method": "r²SCAN", "program": "dft", "energy_above_hull_meV_per_atom": 44, "magnetic_order": "none"}, "notes_on_the_results": {"notes": ["In the vibration at 427 cm⁻¹, with the largest move of an atom taken as 0.1 Å, the first-order changes of length include +0.09 to +0.10 Å for Si–S (2.10 to 2.12 Å long, and changing most at 2.12) and −0.05 to +0.01 Å for Mg–S (2.45 to 2.61 Å long, and changing most at 2.49).", "For the three strongest lines, the sites with at least 15% of the kinetic energy are: S2 (26%), S3 (25%), S5 (25%) and S1 (23%) in the A′ line at 427 cm⁻¹; S1 (17%) and Mg4 (16%) in the A′ line at 118 cm⁻¹; Mg1 (22%) and S3 (17%) in the A′ line at 91 cm⁻¹. An element's sites are numbered in the structure's order.", "Polar modes are given at their transverse frequencies, with only the Raman area that is scattered within about 15 cm⁻¹ of those. Their longitudinal and oblique waves scatter at other frequencies, up to 591 cm⁻¹, and are left out of the lines, the total and the shares."]}, "run_times": {"this_property": ["r²SCAN DFPT Γ-point phonons, permittivity and Born charges with their ground state (22 atoms, 24 k-points, further k-points of its own for the field's response): 3.6 min on 4 vCPUs (AMD EPYC 9R45).", "r²SCAN DFPT Raman tensors and χ⁽²⁾ with their ground state (22 atoms, 18 k-points, 75-point k-mesh for the density and further k-points of its own for the field's response): 8.7 min on 16 vCPUs (Intel Xeon).", "Together these used 2.6 vCPU-hours."]}}